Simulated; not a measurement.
{"formula": "Cu2HgSnTe2S2", "space_group": "Fmm2", "property": "Seebeck coefficient against doping and temperature", "of": {"carriers": "electrons"}, "method": {"name": "Boltzmann equation at a constant relaxation time, on HSE06's bands with spin–orbit coupling, as our own script fitted them to its levels and r²SCAN's", "program": "The DFT code and BoltzTraP2 26.3.1", "known_error": "In our tests on five undoped semimetals at 300 K, it had the wrong sign in two, and missed the measured coefficients by 8 to 79 μV/K, while it gave another, Fe₂VAl, a false gap of about 1 eV. In later tests with the DFT code on ScAs and WSi₂, whose bands overlap by over 1 eV, it had the right signs, and missed their small coefficients by up to 7 μV/K. Our only test on a doped crystal whose bands overlap by over 0.1 eV in r²SCAN was Cu₃SbSe₄, which is really a semiconductor, and there it missed measured coefficients by up to 370 μV/K."}, "notes": ["BoltzTraP2 interpolated the bands from 292 k-points that symmetry leaves distinct, and misses further points near the edges by about 2 meV.", "The undoped values hang on the gap, and the coefficient above all on the assumption that electrons and holes have the same relaxation time. At 300 K they hold only for a perfect crystal, since a real one's defects can outnumber so few carriers.", "Each mass is that of one parabolic band with as many electrons and the same conductivity or Seebeck coefficient. Those are of the electrons alone, and count the undoped crystal's own among them.", "The values without an axis are for grains of all orientations side by side.", "While one sign of carrier conducts, the coefficient depends on how the relaxation time changes with energy, and not on its length. The second set of values has scattering in proportion to the density of states, which in doped crystals missed measurements by more, nearly always falling short, and sometimes had the wrong sign.", "Doping only moves the Fermi level in the static crystal's bands, which is crude at 10²¹ per cm³. Phonon drag and polarons are left out, and whether the crystal can be so doped or so heated isn't calculated.", "The remaining notes are on the crystal's structure and ground state.", "r²SCAN+rVV10 puts Cu's and Ag's filled d levels too high, so such a compound's gap is typically 0.6 to 1.1 eV too narrow, and can close."], "caution": "Some of these results are doubtful; see the notes after them.", "values": {"net_doping_per_cm3": [1e+18, 1e+19, 1e+20, 1e+21], "seebeck_coefficient_microvolt_per_K": {"300 K": [-287, -126, -43, null], "600 K": [-204, -210, -84, null], "900 K": [-116, -186, -120, null]}, "seebeck_coefficient_with_scattering_by_density_of_states_microvolt_per_K": {"300 K": [-214, -64, -18, null], "600 K": [-223, -138, -38, null], "900 K": [-177, -160, -58, null]}, "seebeck_coefficient_by_axis_microvolt_per_K": {"a": {"300 K": [-270, -110, -41, null], "600 K": [-276, -199, -79, null], "900 K": [-216, -218, -113, null]}, "b": {"300 K": [-302, -134, -45, null], "600 K": [-118, -212, -87, null], "900 K": [-19, -143, -124, null]}, "c": {"300 K": [-301, -141, -45, null], "600 K": [-236, -222, -86, null], "900 K": [-156, -208, -122, null]}}, "conductivity_over_relaxation_time_1e18_per_ohm_m_s": {"300 K": [0.18, 1.5, 11, null], "600 K": [0.34, 1.4, 11, null], "900 K": [1.2, 1.8, 10, null]}, "conductivity_over_relaxation_time_by_axis_1e18_per_ohm_m_s": {"a": {"300 K": [0.24, 1.8, 11, null], "600 K": [0.36, 1.5, 11, null], "900 K": [1.1, 1.8, 10, null]}, "b": {"300 K": [0.16, 1.5, 12, null], "600 K": [0.4, 1.5, 12, null], "900 K": [1.6, 2.1, 12, null]}, "c": {"300 K": [0.13, 1.2, 10, null], "600 K": [0.28, 1.2, 10, null], "900 K": [1.0, 1.5, 9.6, null]}}, "undoped_seebeck_coefficient_microvolt_per_K": {"300 K": -215, "600 K": -137, "900 K": -101}, "undoped_seebeck_coefficient_with_scattering_by_density_of_states_microvolt_per_K": {"300 K": -346, "600 K": -222, "900 K": -177}, "undoped_seebeck_coefficient_by_axis_microvolt_per_K": {"a": {"300 K": -404, "600 K": -263, "900 K": -212}, "b": {"300 K": -10, "600 K": -16, "900 K": 1}, "c": {"300 K": -263, "600 K": -176, "900 K": -143}}, "undoped_conductivity_over_relaxation_time_1e18_per_ohm_m_s": {"300 K": 0.0098, "600 K": 0.29, "900 K": 1.2}, "undoped_conductivity_over_relaxation_time_by_axis_1e18_per_ohm_m_s": {"a": {"300 K": 0.011, "600 K": 0.27, "900 K": 1.1}, "b": {"300 K": 0.012, "600 K": 0.36, "900 K": 1.6}, "c": {"300 K": 0.0067, "600 K": 0.22, "900 K": 0.99}}, "undoped_carriers_of_each_sign_per_cm3": {"300 K": 3.9e+16, "600 K": 1.5e+18, "900 K": 7.1e+18}, "fermi_level_above_the_conduction_band_bottom_eV": {"300 K": [-0.02, 0.07, 0.27, null], "600 K": [-0.07, 0.03, 0.26, null], "900 K": [-0.05, 0.0, 0.23, null]}, "conductivity_mass_in_electron_masses": {"300 K": [0.16, 0.18, 0.25, null], "600 K": [0.2, 0.21, 0.26, null], "900 K": [0.23, 0.23, 0.27, null]}, "seebeck_mass_in_electron_masses": {"300 K": [0.2, 0.22, 0.31, null], "600 K": [0.24, 0.26, 0.32, null], "900 K": [0.28, 0.28, 0.33, null]}, "highest_power_factor_over_relaxation_time_1e10_W_per_m_K2_s": {"300 K": 2.5, "600 K": 8.2, "900 K": 15}, "doping_at_that_power_factor_per_cm3": {"300 K": 4e+19, "600 K": 5e+19, "900 K": 1e+20}, "seebeck_coefficient_at_that_power_factor_microvolt_per_K": {"300 K": -75, "600 K": -115, "900 K": -122}, "with_a_coefficient_of_at_least_100_microvolt_per_K": {"highest_power_factor_over_relaxation_time_1e10_W_per_m_K2_s": {"300 K": 2.5}, "doping_at_that_power_factor_per_cm3": {"300 K": 2e+19}, "seebeck_coefficient_at_that_power_factor_microvolt_per_K": {"300 K": -101}}, "gap_of_these_bands_eV": 0.23}, "structure": {"cell": {"a": 8.352, "b": 8.325, "c": 11.6}, "sites": [["Cu", "8b", 0.25, 0.25, 0], ["Hg", "4a", 0, 0, 0.2145], ["Sn", "4a", 0, 0, 0.7156], ["Te", "8d", 0.2477, 0, 0.8709], ["S", "8c", 0, 0.2385, 0.5868]], "relaxed_in": "r²SCAN+rVV10", "starting_structure": "a calculated one from the Open Quantum Materials Database"}, "ground_state": {"method": "r²SCAN+rVV10", "program": "dft", "energy_above_hull_meV_per_atom": 78, "magnetic_order": "none"}, "notes_on_the_results": {"notes": ["The bands are r²SCAN's, corrected by a fit to HSE06's own levels at 56 k-points. Near the edges the fit misses a point that is left out of it by about 15 meV, on average.", "The bands have a gap of 0.23 eV, against an overlap of 0.21 eV in r²SCAN with spin–orbit coupling. HSE06 was made self-consistent on a thin k-mesh, which can widen a narrow gap by about 0.05 eV.", "Within 0.3 eV of their bottom, the conduction bands have minima at the zone-boundary point k = (0, 1, 0) (one valley) and at a point near k = (0, 0.03, 0) (one valley, in one spin–orbit branch, 0.03 eV higher). Here k is in the reciprocal axes of the conventional cell. Near the valence band's top the fit misses one of HSE06's own levels by 27 meV. Valleys with a barrier of under 15 meV between them count as one. Where the coupling parts the spins, a valley that is named for a point may lie beside it.", "If the real crystal has a gap, even HSE06 may leave it too narrow or closed, since the structure was relaxed without one, which can move the bonds that set it.", "The undoped crystal's own electrons and holes change the coefficient by 10 μV/K or more up to 10¹⁸ per cm³ at 600 K and up to 10¹⁹ at 900 K, and the second set's often at heavier doping and lower temperature too. Those values hang on the gap, and on giving electrons and holes the same relaxation time.", "A null Seebeck coefficient at one doping is where the Fermi level would lie over 0.5 eV beyond the gap, which wasn't calculated.", "The highest power factor is sought among the dopings of 10¹⁷ to 10²¹ per cm³ that give the coefficient the carriers' own sign, and leave the Fermi level within 0.5 eV of the gap. At 300 K its coefficient is under 100 μV/K in size, so the carriers' own conduction of heat would leave a poor thermoelectric."]}, "run_times": {"this_property": ["r²SCAN single point, 2 runs (8 atoms): 9 s (4×4×4 k-mesh) and 19 s (432 k-points) on 4 vCPUs (AMD EPYC).", "r²SCAN single point with band energies, 2 runs (8 atoms, 245 k-points): 23 s (bands at 183 k-points) and 42 s (bands at 602 k-points) on 16 vCPUs (AMD EPYC).", "r²SCAN single point with band energies (8 atoms, 245 k-points, bands at 11 k-points): 22 s on 4 vCPUs (AMD EPYC).", "r²SCAN+SOC single point with band energies, 7 runs (8 atoms, 245 k-points): from 23 s (bands at 7 k-points) to 49 s (bands at 126 k-points) on 16 vCPUs (AMD EPYC), summing to 4.4 min.", "Gaussian-process model of a hybrid's correction to the bands, 4 runs: 2 to 3 s each on 4 vCPUs, summing to 9 s.", "HSE06+SOC single point with band energies, 3 runs (8 atoms, 16 k-points, light settings): from 2.1 min (bands at 15 k-points) to 2.4 min (bands at 19 k-points) on 16 vCPUs (AMD EPYC), summing to 6.7 min.", "BoltzTraP2, band interpolation and Boltzmann transport (8 atoms, 8 bands, 292 irreducible k-points): 10 s on 4 vCPUs (Intel Xeon).", "BoltzTraP2, band interpolation and search for valleys (8 atoms, 8 bands, 292 irreducible k-points): 10 s on 4 vCPUs (Intel Xeon).", "Together these used 3.3 vCPU-hours."]}}